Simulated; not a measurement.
{"formula": "LaIr12B6", "space_group": "R-3m", "property": "relaxed structure and formation energy", "method": {"name": "r²SCAN", "program": "our DFT code", "known_error": "On alloys and other crystals with few anions or none in our tests, it missed measured formation enthalpies by 0.05 eV per atom and volumes by 1.5% on average. Its competing phases and elements may have used any of our builds. Put on one zero, their energies agreed within 0.13 meV per atom in nine of ten, but about one magnetic run in fifty ended in another state."}, "notes": ["A learned potential took the relaxation's first steps, and DFT finished it. No distortion of lower symmetry was looked for, except any that an order of spins or orbitals brings, so the crystal may be unstable against one.", "The values with spin–orbit coupling rest on a further run, with no atom moved. All the others leave it out. In our tests on six compounds, our DFT code and VASP differed by 0.01 eV per atom on average in the coupling's effect on the formation energy.", "The hull is built from a list of measured and predicted phases of these elements, in the same method. Most of those were relaxed by a learned potential and then loosely by DFT, which in a few left the potential's cell as it was.", "In our tests the cohesive energies of 22 transition metals missed by 0.4 eV per atom on average, and a compound carries its elements' errors in proportion.", "The states at the Fermi level are averaged over about 0.1 eV.", "A label such as Ir1 counts that element's sites, in the structure's order.", "The formation energy is relative to double hcp La, fcc Ir and α-rhombohedral B.", "Our list of phases has no other structure of this formula, so none was compared."], "values": {"formation_energy_eV_per_atom": -0.337, "energy_above_hull_meV_per_atom": 55, "cohesive_energy_eV_per_atom": 7.0, "band_gap_eV": 0.0, "states_at_fermi_level_per_eV_per_atom": 0.72, "unenhanced_sommerfeld_coefficient_mJ_per_K2_per_mol_of_atoms": 1.69, "density_g_per_cm3": 16.86, "volume_Å3_per_atom": 13.01, "magnetic_order": "none", "formation_energy_with_spin_orbit_eV_per_atom": -0.32, "band_gap_with_spin_orbit_eV": 0.0, "states_at_fermi_level_with_spin_orbit_per_eV_per_atom": 0.67, "dimensions_of_bonding": 3, "is_polar": false, "nearest_neighbours_Å": {"Ir–B": 2.21, "La–Ir": 3.31}, "neighbours": {"La": "18 Ir (6 at 3.31 and 12 at 3.54 Å) and 6 B at 3.37 Å [6 more B at 3.97 Å]", "Ir1": "4 B (2 at 2.21 and 2 at 2.24 Å), 7 Ir at 2.69 to 2.79 Å and 2 La at 3.54 Å", "Ir2": "3 B (2 at 2.24 and 1 at 2.40 Å), 9 Ir (4 at 2.69, 4 at 2.76 and 1 at 2.85 Å) and 1 La at 3.31 Å", "B": "7 Ir (2 at 2.21, 4 at 2.24 and 1 at 2.40 Å) and 1 La at 3.37 Å [BIr₇La square antiprism]"}, "lowest_mixture_of_other_formulas": [{"formula": "Ir2B", "space_group": "P2_1/m", "share_of_atoms": 0.474, "formation_energy_eV_per_atom": -0.202, "structure_is_from": "our own calculations"}, {"formula": "La2Ir9B6", "space_group": "P6/mmm", "share_of_atoms": 0.447, "formation_energy_eV_per_atom": -0.662, "structure_is_from": "Alexandria"}, {"formula": "Ir", "share_of_atoms": 0.079}], "energy_above_that_mixture_meV_per_atom": 55}, "structure": {"cell": {"a": 10.263, "c": 8.133}, "sites": [["La", "3a", 0, 0, 0], ["Ir", "18g", 0.3643, 0, 0.5], ["Ir", "18h", 0.0873, 0.9127, 0.3599], ["B", "18h", 0.1445, 0.8555, 0.6279]], "relaxed_in": "r²SCAN", "before_relaxation": {"source": "a calculated one from the Alexandria database", "space_group": "R-3m", "cell": {"a": 10.336, "c": 8.183}, "sites": [["La", "3a", 0, 0, 0], ["Ir", "18g", 0.3647, 0, 0.5], ["Ir", "18h", 0.0872, 0.9128, 0.3597], ["B", "18h", 0.1449, 0.8551, 0.6261]]}}, "notes_on_the_results": {"notes": ["The relaxed crystal is itself among the listed phases, one built by analogy with a form of LaCo₁₂B₆.", "No lower state came from starting with parallel or opposed spins."]}, "run_times": {"relaxation_and_ground_state": ["The learned potential PET-MAD, first guess at the structure, which DFT may not use (19 atoms): 12 s on 4 vCPUs (AMD EPYC).", "Our DFT code, r²SCAN single point, 3 runs (19 atoms): from 14 s (175 k-points, light settings) to 24 s (54 k-points, spin-polarised) on 4 vCPUs, summing to 53 s.", "Our DFT code, r²SCAN single point, 9 runs: from 9 s (19 atoms, 175 k-points, spin-polarised, light settings) to 75 s (38 atoms, 80 k-points, spin-polarised, light settings) on 16 vCPUs, summing to 4.2 min.", "Our DFT code, r²SCAN relaxation (19 atoms, 160 k-points, 6 steps): 14 s on 16 vCPUs (Intel Xeon).", "Our DFT code, r²SCAN single point with band energies (19 atoms, 176 k-points, bands at 116 k-points): 19 s on 16 vCPUs (Intel Xeon).", "Our DFT code, r²SCAN single point with density of states (19 atoms, 100 k-points, 800-point k-mesh for the density of states): 14 s on 16 vCPUs (Intel Xeon).", "Our DFT code, r²SCAN+SOC single point with density of states (19 atoms, 100 k-points, 800-point k-mesh for the density of states): 40 s on 16 vCPUs (Intel Xeon).", "Together these used 95 vCPU-minutes."]}}